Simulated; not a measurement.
{"formula": "Sb2Se3", "space_group": "C2/m", "property": "quasiparticle band gap", "method": {"name": "G₀W₀ from r²SCAN, without phonons or spin–orbit coupling, but for the values that name the coupling", "program": "dft", "known_error": "In our tests on 16 semiconductors with heavy atoms, none an oxide, G₀W₀ from r²SCAN missed the measured band gap by 0.2 eV on average without spin–orbit coupling, and by 0.13 with it."}, "notes": ["For the gap with spin–orbit coupling, each band edge is moved as the coupling moves it in r²SCAN.", "The DFT code gives the quasiparticle levels, and our own scripts extrapolate them in plane waves and k-points and interpolate them onto a denser mesh of k-points.", "Coordinates of k are in the reciprocal axes of the conventional cell."], "caution": "The crystal's structure or ground state is in some doubt; see the notes after the results.", "values": {"band_gap_eV": 0.89, "gap_type": "indirect", "valence_top_at": "near k = (0.19, 0, 0.19)", "conduction_bottom_at": "near k = (0.38, 0, −0.46)", "least_direct_gap_eV": 1.0, "least_direct_gap_at": "near k = (0.36, 0, −0.44)", "numerical_error_eV": 0.06, "quasiparticle_weight_at_valence_top": 0.76, "quasiparticle_weight_at_conduction_bottom": 0.78, "gap_between_the_same_states_in_r²SCAN_eV": 0.62, "gap_between_the_same_states_with_bare_exchange_eV": 4.4, "band_gap_with_spin_orbit_eV": 0.82, "least_direct_gap_with_spin_orbit_eV": 0.93}, "measured": ["Measured on Sb2Se3 (phase not stated): band gap 1.2 eV (direct, approximate value).", "Measured on Sb2Se3 (phase not stated): band gap 1.2 eV (direct, approximate).", "Measured on Sb2Se3 (Pnma): band gap 1.2 eV (300 K).", "Measured on Sb2Se3 (orthorhombic, Pnma): smallest direct gap 1.17 eV (298 K).", "Measured on Sb2Se3 (Pnma): smallest direct gap 1.22 eV."], "structure": {"cell": {"a": 14.096, "b": 4, "c": 9.913, "beta": 96.68}, "sites": [["Sb", "4i", 0.1142, 0, 0.4524], ["Sb", "4i", 0.3044, 0, 0.8632], ["Se", "4i", 0.1245, 0, 0.9616], ["Se", "4i", 0.2761, 0, 0.3452], ["Se", "4i", 0.4689, 0, 0.7088]], "relaxed_in": "r²SCAN+rVV10", "starting_structure": "a guess, made by putting other elements into another crystal's structure, and relaxing or resizing it with learned potentials"}, "ground_state": {"method": "r²SCAN+rVV10", "program": "dft", "energy_above_hull_meV_per_atom": 16, "band_gap_eV": 0.6, "band_gap_with_spin_orbit_eV": 0.53, "magnetic_order": "none"}, "notes_on_the_results": {"notes": ["G₀W₀ starts from r²SCAN without rVV10, whose gap on this structure is 0.62 eV.", "At their nearest, the two edges' k-points lie 0.25 Å⁻¹ apart.", "On 48 k-points, with the screening and the empty bands cut off at 100 eV, G₀W₀'s gap is an unconverged 0.75 eV. Extrapolating the mesh, from 24 and 48 points, changes that by +0.02 eV. Extrapolating the basis, by runs with harder PAW files and cutoffs of up to 260 eV on a coarser mesh, and by a remainder that is fitted to higher cutoffs in small cells, changes it by +0.13 eV. An edge lies between the mesh's points, where the correction is interpolated. The numerical error is about ±0.06 eV, mostly from the basis.", "The remaining notes are on the crystal's structure and ground state.", "The crystal lies 16 meV per atom above another structure of this formula, a measured one (COD 1537807) in space group Pnma, whose strongest bonds, judged by their lengths, form chains."]}, "run_times": {"this_property": ["G₀W₀@r²SCAN quasiparticle energies with their ground state, 2 runs (10 atoms): 25 s (24 k-points, 708 bands, 100 eV screening cutoff) and 39 s (3 k-points, 2,732 bands, 260 eV screening cutoff) on 16 vCPUs (AMD EPYC).", "G₀W₀@r²SCAN quasiparticle energies with their ground state (10 atoms, 48 k-points, 708 bands, 100 eV screening cutoff): 42 s on 60 vCPUs (Intel Xeon).", "G₀W₀@r²SCAN quasiparticle energies with their ground state, 3 runs (10 atoms, 3 k-points): from 12 s (708 bands, 100 eV screening cutoff) to 35 s (1,426 bands, 165 eV screening cutoff) on 4 vCPUs (AMD EPYC), summing to 64 s.", "r²SCAN+rVV10 single point with band energies, 2 runs (10 atoms, 96 k-points): 14 s (bands at 13 k-points) and 14 s (bands at 5 k-points) on 4 vCPUs (AMD EPYC).", "r²SCAN single point, 2 runs (10 atoms): 9 s (40 k-points) and 14 s (144 k-points) on 4 vCPUs (AMD EPYC).", "r²SCAN single point with band energies (10 atoms, 96 k-points, bands at 141 k-points): 16 s on 16 vCPUs (AMD EPYC).", "r²SCAN single point with band energies, 4 runs (10 atoms, 96 k-points): from 11 s (bands at 4 k-points) to 18 s (bands at 39 k-points) on 4 vCPUs (AMD EPYC), summing to 58 s.", "r²SCAN+SOC single point with band energies (10 atoms, 60 k-points, with a search for the band edges over many further k-points): 21 s on 16 vCPUs (AMD EPYC).", "Together these used 80 vCPU-minutes."]}}